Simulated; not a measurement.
{"formula": "Sr2ZnTiS5", "space_group": "Cmc2_1", "property": "point defect", "of": {"defect": "Ti vacancy"}, "method": {"name": "r²SCAN supercell at one k-point, searched from several starting structures in PBEsol, corrected for its size, and set against HSE06's band edges", "program": "VASP 6.6.1, with our DFT code for the band edges and the permittivity, and pydefect 0.10.1 for the correction"}, "notes": ["Charges from +2 to −4 were calculated, in a supercell of 54 atoms whose images lie 10.3 Å apart. There, at one mean-value k-point, away from Γ, VASP relaxed 59 defect structures with PBEsol, and then, with r²SCAN, the best at each charge that the defect held. A relaxation stops, often at its first step in the second functional, once it is predicted to gain under 4 meV more in the first or 8 meV in the second, and that gain is counted. One that runs out of steps may have up to 50 meV left. The size correction (after Kumagai and Oba) uses a static permittivity taken as 17 to over 200 by axis. In our DFT code's perturbation theory with r²SCAN a polar vibration is imaginary, at 140i cm⁻¹, so the crystal has no static permittivity of its own, and that vibration is taken as real and very soft.", "At a charge of −2 or above, the vacancy's holes can bond the anions around it in many ways. So further starting structures brought those anions together, or moved one towards the empty site. The most promising new structures, if any, were also relaxed in r²SCAN, and count where it finds them clearly lower. A still lower one isn't ruled out."], "caution": "Some of these results are doubtful; see the notes after them.", "structure": {"cell": {"a": 3.819, "b": 17.134, "c": 12.116}, "sites": [["Sr", "4a", 0, 0.1098, 0], ["Sr", "4a", 0, 0.1277, 0.38], ["Zn", "4a", 0, 0.4404, 0.2387], ["Ti", "4a", 0, 0.2139, 0.6689], ["S", "4a", 0, 0.0677, 0.6341], ["S", "4a", 0, 0.2829, 0.0357], ["S", "4a", 0, 0.3015, 0.3066], ["S", "4a", 0, 0.3501, 0.6837], ["S", "4a", 0, 0.4998, 0.4037]], "relaxed_in": "r²SCAN", "starting_structure": "a calculated one from the Alexandria database"}, "values": {"host_band_gap_eV": 1.28, "stable_charges": [2, 0, -2, -4], "further_charges_may_be_stable": true, "transition_levels": [{"charges": "+2/0", "above_valence_band_eV": 0.55, "below_conduction_band_eV": 0.73}, {"charges": "0/-2", "above_valence_band_eV": 0.69, "below_conduction_band_eV": 0.58}, {"charges": "-2/-4", "above_valence_band_eV": 0.97, "below_conduction_band_eV": 0.31}], "formation_energy_with_fermi_level_at_valence_band_top_eV": {"+2": 0.13, "+1": 0.85, "0": 1.22, "-2": 2.62, "-4": 4.56}, "formation_energy_with_fermi_level_in_mid_gap_eV": 1.22, "growth_for_these_energies": {"favours_the_defect": "most", "chemical_potentials_from_elements_at_0_K_eV": {"Ti": -4.42}, "in_equilibrium_with": ["the phases into which the crystal would decompose, in its place", "solid TiS₂ from the Materials Project", "solid TiS₃ from the Materials Project"]}, "opposite_growth": {"chemical_potentials_from_elements_at_0_K_eV": {"Ti": -3.69}, "in_equilibrium_with": ["the phases into which the crystal would decompose, in its place", "solid SrS from the Materials Project", "solid TiS₂ from the Materials Project", "solid SrTi₈S₁₆ (structure by analogy)"], "adds_to_formation_energy_eV": 0.74}, "capture_of_a_carrier": {"charge_before": 1, "captures": "hole", "zero_phonon_line_eV": 0.73, "relaxation_energy_eV": 0.75, "mean_phonon_energy_meV": null, "huang_rhys_factor": null, "classical_barrier_to_nonradiative_capture_eV": null, "emission_peak_if_radiative_eV": null, "emission_width_at_300_K_eV": null}}, "ground_state": {"method": "r²SCAN", "program": "our DFT code", "energy_above_hull_meV_per_atom": 50, "magnetic_order": "none"}, "notes_on_the_results": {"notes": ["By its imaginary polar vibration the perfect crystal would distort at 0 K, and these numbers are for the undistorted form.", "Aligned by the mean electrostatic potential, HSE06's valence-band top lies 0.34 eV below r²SCAN's, and its conduction-band bottom 0.28 eV above r²SCAN's, whose gap is 0.66 eV with the supercell's settings. Unless it is said below, a deep level stays put while those edges move, so its depth changes by that edge's shift.", "The level (+2/0) takes more than one electron at once (negative U), and there the charge +1 lies 0.18 eV higher. The level (0/−2) is where those two charges cross, but the charge −1 may be stable between them, since its hole might trap itself in so polar a crystal, and no distortion that would trap it was calculated. The charge of 0 may not be stable at all, since the state at a charge of −1 may lie lower. The level (−2/−4) takes more than one electron at once (negative U), and there the charge −3 lies 0.53 eV higher with its hole self-trapped (and its self-interaction taken out).", "At a charge of −4, its 6 nearest S (at first 2.34 to 2.55 Å away) move about 0.3 Å outwards. At a charge of −2, one S atom nearby moves 1.0 Å towards the site, and then has 1 S at 2.07 Å, 1 Zn at 2.45 Å and 1 Ti at 2.48 Å. At a charge of 0, one S atom nearby moves 2.0 Å, into the empty site, and then has 2 S at 2.09 Å. At a charge of +2, one S atom nearby moves 2.8 Å, into the empty site, and then has 3 S at 2.02 to 2.13 Å.", "These energies put the crystal 50 meV per atom above its competing phases of other formulas, so it is taken as level with them, which narrows the chemical potentials' range or fixes them.", "At a charge of +1 the defect can capture a hole from the valence-band top, which frees 0.73 eV. The atoms then rearrange, by 21.7 amu^½ Å in mass-weighted distance, and give 0.75 eV to phonons, which is more than that, so it gives off no light. Of that relaxation, 0.10 eV is the correction for the cell's size, mostly for the ions' polarisation beyond it. The motion and its forces are only those within the cell. An atom moves by 1.5 Å or more, so that distance is too long if a like site lies nearer. By the forces that set off that motion, the phonons' mean energy is 9 meV, and so the Huang–Rhys factor is 85. The two states' parabolas cross 0.00 eV up, which is the classical barrier to capture without light. Any error in HSE06's gap passes into these energies. This capture is at the level (+2/+1), 0.73 eV above the valence-band top and 0.55 eV below the conduction-band bottom. That isn't among the levels above, since the state at a charge of +1 misses being stable by 0.18 eV where it comes nearest. In that state, with one unpaired electron and 54% of the atoms' spin on two S, one S atom nearby moves 2.4 Å, into the empty site, and then has 2 S at 2.05 Å. One pair of parabolas doesn't describe so long a move, so the phonons' energy, the Huang–Rhys factor and the barrier can't be trusted. In our tests in GaN, this method's emission peaks were 0.15 to 0.9 eV too low.", "These further numbers aren't settled. A state at a charge of −1 isn't counted, since this method can't put a further, loosely held hole on the same footing as the trapped first one. If it is counted, then by r²SCAN's own states, at +2, +1, 0, −1, −2, −3 and −4, without the trapped one, (−1/−2) lies 0.06 eV inside the valence band. A carrier in a wide orbital is counted from its band edge there, and moves with it from r²SCAN to HSE06. The energy of so spread a hole depends on the cell. At its one k-point, the perfect crystal's highest filled level lies 0.15 eV below the valence-band top.", "With the Fermi level at the valence-band top, the formation energy is 4.12 eV at a charge of −3. By these runs that charge is never stable.", "With the Fermi level less than 0.14 eV below the conduction-band bottom its energy is below zero, so it would form until it had pushed the Fermi level back. No growth is in equilibrium with so unstable a crystal. Its own atoms' chemical potentials are on average 0.05 eV higher than those that are used, and one element's may be many times that, which would shift the formation energies, but not the levels.", "At a charge of +2 it has in effect become S on Ti's site beside a vacancy of S. No barrier to that change was calculated, so a plain vacancy may persist, with other levels. Only the nearest neighbours are listed, so longer bonds may be left out.", "The remaining notes are on the crystal's structure and ground state.", "At its size, the gap in r²SCAN is typically 20 to 40% too narrow, by our tests, and can be under half the real one."], "on_the_method": {"known_error": "This sort of defect wasn't checked systematically, but donors' levels deeper than 0.1 eV were 0.4 eV from measured ones on average, and anion vacancies' 0.6 eV; formation energies were 0.5 eV off for Schottky and Frenkel pairs, nearly all in halides, and a like calculation of neutral oxygen vacancies was 0.8 eV off."}}, "run_times": {"this_property": ["Our DFT code, r²SCAN single point (18 atoms, 24 k-points): 17 s on 4 vCPUs (Intel Xeon).", "Our DFT code, HSE06 single point with band energies (18 atoms, 81 k-points, bands at 1 k-point): 3.7 min on 32 vCPUs (Intel Xeon).", "Our DFT code, r²SCAN single point with band energies (18 atoms, 81 k-points, bands at 4 k-points): 31 s on 4 vCPUs (Intel Xeon).", "Our DFT code, r²SCAN DFPT Γ-point phonons, permittivity and Born charges with their ground state (18 atoms, 120 k-points, 675-point k-mesh for the density and further k-points of its own for the field's response): 11 min on 16 vCPUs (Intel Xeon).", "pydefect, finite-size charge corrections, 64 runs: 2 to 13 s each on 4 vCPUs, summing to 4.4 min.", "Its runs, timed or not, include those on the perfect crystal, and any on an element, but not those behind its hull of competing phases."]}}